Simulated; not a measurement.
{"material": "amorphous SiO₂/largely crystalline HfO₂ with an oxide layer of 50% Ho and 50% Lu", "family": "dipole layers between amorphous silica and largely crystalline hafnia", "design": {"dopant": "Lu", "codopant": "Ho", "share": 50}, "added_cations_1e14_per_cm2": {"Ho": 3.63, "Lu": 3.63}, "method": "Learned potentials made this structure. NEP89 quenched the two films, and PET-MAD relaxed them, and then, with every mass set to 25 u, melted the middle of the stack at 5000 K, held it at 3200 K for 4.5 ps, cooled it to 1400 K in 9 ps and then to 100 K, and relaxed it. r²SCAN in our DFT code at 500 eV (PAW, Γ point, dipole correction) then relaxed it for up to 12 steps, towards 0.12 eV/Å. Atoms tagged 0 stayed where the potentials put them, and those tagged 2 moved as one body. The undoped stacks' and crystalline oxides' values were calculated beforehand in our DFT code, with the same PAW files. A threshold shift is the vacuum step of a blank, which is the same stack with a layer of HfO₂, less this stack's. The learned potential is poor for open 4f shells, so it melted Y in place of Ho, and only the DFT relaxation tells the two apart. There Ho is trivalent, with its 4f electrons held in the core, so their levels are left out of the gap.", "check_against_measurements": "This method missed its check: for six elements, differences between mean shifts were 0.32 V off, where 0.25 was allowed and predicting no change gives 0.44. That supports a large change's direction, and not its size. The other quantities are unchecked. No measured shift was compared for Ho. No measured shift was compared for Lu.", "limits": "There is no silicon channel, gate metal or fixed charge, and the layer was put at the interface by hand. The potentials have no explicit long-range electrostatics. PET-MAD's energies favour large dipoles more than r²SCAN's do, so it probably exaggerates differences between layers. The slab's free faces can set its gap. The melt's height is fixed by an assumed volume for each oxide, which the added thickness mostly repeats.", "note": "This is one small glass. Its step scatters from glass to glass by 0.6 to 1.2 V, depending on the layer, so only the mean of many is a prediction. A state's shares are as our DFT code divides it among the atoms, and another division would give other shares.", "caution": "Some of these results are doubtful; see the notes after them.", "zero_of_the_shifts": "The blank only adds HfO₂ to HfO₂, which should shift nothing, yet its vacuum step lies 0.26 ± 0.05 V from that of the stack with no layer, for an unknown cause. So the zero of these shifts is unsure by about that much, and those from the blank were mostly more negative than the measured ones. This layer's mean shift is negative from the blank and positive from the stack with no layer, so the calculation doesn't show which way it moves a threshold.", "threshold_shift_of_all_cells_V": {"mean": -0.219, "standard_error": 0.072, "cells": 128, "mean_from_the_stack_with_no_layer": 0.046}, "r2SCAN": {"vacuum_step_hafnia_less_silica_eV": -0.74, "slab_gap_eV": 4.462, "highest_filled_state_shares": {"O": 0.92, "Si": 0.0, "Hf": 0.02, "Lu": 0.05, "Ho": 0.02}, "lowest_empty_state_shares": {"O": 0.4, "Si": 0.0, "Hf": 0.6, "Lu": 0.0, "Ho": 0.0}, "threshold_shift_V": -0.677, "largest_force_left_eV_per_angstrom": 0.073, "dopants": {"Ho": {"effective_coordination_number": 5.0, "oxygen_bond_angstrom": 2.202, "share_of_its_oxygens_on_Si": 0.5, "share_of_its_oxygens_on_Hf": 0.39}, "Lu": {"effective_coordination_number": 5.32, "oxygen_bond_angstrom": 2.213, "share_of_its_oxygens_on_Si": 0.53, "share_of_its_oxygens_on_Hf": 0.42}}, "Si_O_Si_bridges": 42, "oxygens_on_one_Si": 12, "O_O_bonds": 0}, "structure_from_the_learned_potentials": {"cell_angstrom": [10.5, 10.5, 29.0], "elements": "O O O O O O Si O O O O O Si Si O O Si O O Si O O Si Si O O O Si O Si Si O O O O O Si O O O Si O O Si Si Si O Si Si Si Si Si O O Si Si O O O O O Si O O Si O O O O O O O Hf O Hf Hf O Hf Hf Hf O Hf O O O O O O O Hf Hf O Hf Hf O O O O Hf O O O Hf O O O O Hf O O O O O Hf O O O Hf Hf Hf O Hf O O O Hf Hf O O O O O O O O O O Hf Hf O O O Hf O O Lu O O Lu Lu O O Ho O Ho Lu O O O Ho Ho O O O", "tags": "11011101000011110100001111110101011001101010001011111001111110011000000121112121222212212121211121221121211211122111211112222122112212222121112211111111111111111111", "positions_angstrom": [[8.32, 3.626, 11.183], [0.239, 9.689, 14.168], [5.738, 10.232, 6.243], [3.079, 8.716, 14.178], [0.769, 1.637, 15.013], [5.764, 3.28, 10.423], [6.43, 6.566, 7.471], [0.436, 9.445, 11.467], [1.25, 0.537, 7.356], [0.655, 1.933, 5.236], [3.642, 8.702, 6.681], [6.142, 5.999, 8.993], [4.906, 4.136, 11.434], [4.931, 6.528, 9.935], [10.046, 1.355, 9.055], [1.623, 10.25, 16.381], [0.728, 7.141, 7.872], [2.238, 1.863, 9.378], [9.621, 7.134, 5.326], [8.644, 1.46, 8.211], [10.139, 5.967, 7.63], [3.02, 0.403, 5.563], [2.648, 7.489, 13.225], [9.961, 9.744, 12.736], [3.617, 1.126, 13.775], [7.442, 2.275, 14.055], [7.019, 1.362, 11.547], [5.561, 6.578, 12.698], [0.461, 9.756, 5.13], [3.184, 1.819, 12.383], [0.999, 1.764, 8.393], [2.483, 7.85, 11.647], [2.16, 6.698, 7.22], [0.93, 7.52, 9.478], [4.13, 5.272, 10.586], [4.944, 6.432, 6.757], [1.363, 0.512, 5.74], [7.609, 2.36, 9.022], [6.761, 10.244, 13.644], [7.773, 0.113, 7.984], [3.196, 0.545, 9.547], [8.379, 9.39, 5.814], [5.95, 4.981, 12.483], [7.14, 9.61, 6.871], [4.124, 10.233, 6.621], [3.674, 7.267, 7.392], [1.595, 2.221, 12.572], [10.28, 2.947, 6.221], [1.511, 8.595, 10.565], [7.578, 0.966, 13.036], [1.028, 2.874, 13.983], [7.251, 2.634, 10.55], [9.024, 6.126, 13.332], [0.056, 8.493, 7.277], [9.87, 8.713, 5.824], [0.247, 0.154, 15.512], [8.803, 8.611, 12.621], [9.178, 0.668, 12.757], [3.916, 3.278, 12.322], [5.506, 7.317, 11.256], [2.193, 3.654, 14.795], [9.252, 5.818, 6.274], [8.962, 2.128, 6.759], [3.424, 9.639, 18.176], [8.335, 7.52, 13.691], [9.746, 4.379, 5.63], [3.961, 7.389, 8.987], [6.796, 8.162, 7.535], [7.65, 5.815, 6.679], [4.055, 0.388, 8.114], [0.745, 3.134, 7.536], [3.705, 0.914, 11.091], [5.201, 6.548, 22.339], [10.359, 6.796, 18.188], [5.292, 0.203, 18.294], [8.781, 5.409, 18.235], [5.2, 2.664, 23.812], [7.025, 8.16, 19.757], [3.45, 3.96, 23.443], [1.641, 0.234, 18.63], [1.701, 2.664, 23.815], [6.952, 9.211, 23.44], [10.451, 0.181, 22.054], [6.95, 2.71, 21.858], [4.732, 3.473, 15.627], [5.203, 7.916, 23.81], [5.2, 10.356, 23.865], [8.662, 5.177, 16.247], [3.449, 2.709, 21.858], [1.666, 5.589, 18.459], [3.451, 9.21, 23.44], [5.283, 9.307, 19.846], [6.948, 3.96, 23.442], [10.464, 2.958, 19.712], [3.242, 1.668, 18.115], [1.732, 1.55, 20.229], [3.451, 0.182, 22.051], [7.053, 1.538, 18.069], [8.699, 6.546, 22.34], [10.454, 7.96, 21.854], [7.002, 9.452, 17.939], [8.672, 1.526, 20.132], [10.451, 9.208, 23.441], [3.417, 4.425, 18.056], [3.452, 5.433, 22.053], [7.04, 6.752, 18.262], [5.214, 1.481, 19.983], [1.7, 6.546, 22.338], [1.731, 4.075, 19.954], [8.662, 4.033, 19.768], [1.658, 6.781, 20.168], [8.701, 7.915, 23.811], [8.7, 10.357, 23.869], [6.936, 2.884, 19.686], [3.411, 7.017, 18.253], [8.707, 6.797, 20.208], [10.452, 2.708, 21.86], [8.834, 0.234, 18.355], [10.405, 8.114, 19.757], [3.423, 2.974, 19.697], [5.196, 6.067, 16.431], [5.202, 1.297, 22.34], [3.452, 7.959, 21.856], [1.7, 5.106, 23.866], [5.2, 5.106, 23.867], [5.167, 5.526, 18.442], [1.701, 1.296, 22.342], [8.702, 2.665, 23.815], [6.759, 4.146, 17.987], [5.173, 4.035, 19.937], [8.697, 5.106, 23.869], [6.949, 5.432, 22.053], [1.732, 9.302, 20.066], [6.954, 7.961, 21.855], [1.7, 7.914, 23.809], [6.953, 0.184, 22.052], [1.702, 10.355, 23.868], [3.499, 8.255, 19.811], [10.45, 3.96, 23.444], [0.018, 1.541, 18.297], [5.2, 6.777, 20.16], [8.664, 9.34, 19.907], [8.703, 1.297, 22.343], [10.448, 5.432, 22.055], [5.154, 0.883, 16.244], [10.426, 5.878, 15.155], [4.08, 6.504, 13.387], [0.076, 4.299, 18.099], [4.888, 10.055, 14.446], [3.574, 5.219, 15.325], [9.332, 0.257, 16.272], [0.007, 9.508, 18.289], [6.745, 7.669, 16.313], [1.521, 6.557, 13.816], [8.291, 4.135, 13.156], [2.893, 8.318, 16.461], [10.292, 3.881, 13.932], [8.707, 7.794, 15.22], [4.917, 8.743, 16.059], [6.601, 2.707, 16.174], [3.193, 1.973, 15.916], [6.648, 7.275, 13.684], [2.374, 9.67, 9.711], [1.855, 6.197, 16.386]]}, "structure_after_r2SCAN": {"cell_angstrom": [10.5, 10.5, 29.0], "elements": "O O O O O O Si O O O O O Si Si O O Si O O Si O O Si Si O O O Si O Si Si O O O O O Si O O O Si O O Si Si Si O Si Si Si Si Si O O Si Si O O O O O Si O O Si O O O O O O O Hf O Hf Hf O Hf Hf Hf O Hf O O O O O O O Hf Hf O Hf Hf O O O O Hf O O O Hf O O O O Hf O O O O O Hf O O O Hf Hf Hf O Hf O O O Hf Hf O O O O O O O O O O Hf Hf O O O Hf O O Lu O O Lu Lu O O Ho O Ho Lu O O O Ho Ho O O O", "tags": "11011101000011110100001111110101011001101010001011111001111110011000000121112121222212212121211121221121211211122111211112222122112212222121112211111111111111111111", "positions_angstrom": [[8.252, 3.488, 11.332], [0.32, 9.419, 13.946], [5.738, 10.232, 6.243], [3.128, 8.518, 14.051], [0.781, 1.33, 14.91], [5.744, 3.148, 10.39], [6.43, 6.566, 7.471], [0.465, 9.358, 11.306], [1.25, 0.537, 7.356], [0.655, 1.933, 5.236], [3.642, 8.702, 6.681], [6.142, 5.999, 8.993], [4.9, 4.026, 11.384], [4.911, 6.484, 9.918], [10.049, 1.341, 9.042], [1.696, 9.843, 16.157], [0.728, 7.141, 7.872], [2.235, 1.827, 9.383], [9.621, 7.134, 5.326], [8.644, 1.46, 8.211], [10.139, 5.967, 7.63], [3.02, 0.403, 5.563], [2.664, 7.329, 13.078], [9.988, 9.568, 12.567], [3.716, 0.873, 13.654], [7.492, 2.012, 13.886], [7.062, 1.145, 11.338], [5.605, 6.44, 12.624], [0.461, 9.756, 5.13], [3.249, 1.654, 12.328], [0.999, 1.764, 8.393], [2.578, 7.781, 11.525], [2.16, 6.698, 7.22], [0.952, 7.441, 9.456], [4.141, 5.191, 10.543], [4.944, 6.432, 6.757], [1.363, 0.512, 5.74], [7.662, 2.43, 8.994], [6.796, 10.026, 13.415], [7.773, 0.113, 7.984], [3.199, 0.508, 9.515], [8.379, 9.39, 5.814], [5.945, 4.843, 12.436], [7.14, 9.61, 6.871], [4.124, 10.233, 6.621], [3.674, 7.267, 7.392], [1.642, 1.956, 12.474], [10.28, 2.947, 6.221], [1.576, 8.528, 10.48], [7.616, 0.757, 12.824], [1.051, 2.573, 13.889], [7.257, 2.553, 10.536], [9.136, 5.932, 13.104], [0.056, 8.493, 7.277], [9.87, 8.713, 5.824], [0.321, -0.196, 15.33], [8.834, 8.433, 12.442], [9.223, 0.489, 12.607], [3.912, 3.169, 12.3], [5.525, 7.25, 11.23], [2.268, 3.276, 14.681], [9.252, 5.818, 6.274], [8.962, 2.128, 6.759], [3.509, 9.069, 17.938], [8.459, 7.307, 13.506], [9.746, 4.379, 5.63], [3.961, 7.389, 8.987], [6.796, 8.162, 7.535], [7.65, 5.815, 6.679], [4.055, 0.388, 8.114], [0.745, 3.134, 7.536], [3.79, 0.825, 11.011], [5.293, 5.843, 22.016], [10.429, 6.219, 17.731], [5.407, -0.423, 18.002], [8.831, 4.798, 17.92], [5.292, 1.959, 23.49], [7.133, 7.529, 19.47], [3.542, 3.255, 23.12], [1.72, -0.364, 18.37], [1.793, 1.96, 23.492], [7.044, 8.506, 23.117], [10.543, -0.524, 21.731], [7.043, 2.005, 21.535], [4.854, 3.01, 15.372], [5.295, 7.211, 23.488], [5.292, 9.651, 23.542], [8.643, 4.767, 15.866], [3.541, 2.004, 21.535], [1.766, 4.978, 18.099], [3.543, 8.506, 23.117], [5.396, 8.654, 19.538], [7.04, 3.255, 23.12], [10.553, 2.361, 19.419], [3.297, 1.082, 17.884], [1.815, 0.926, 19.953], [3.543, -0.523, 21.728], [7.136, 0.937, 17.795], [8.791, 5.841, 22.018], [10.546, 7.256, 21.531], [7.136, 8.86, 17.67], [8.754, 0.877, 19.838], [10.543, 8.503, 23.119], [3.497, 3.817, 17.698], [3.544, 4.728, 21.73], [7.118, 6.162, 17.963], [5.311, 0.825, 19.7], [1.792, 5.841, 22.015], [1.819, 3.458, 19.613], [8.746, 3.396, 19.454], [1.715, 6.112, 19.812], [8.793, 7.21, 23.488], [8.792, 9.652, 23.547], [7.028, 2.255, 19.395], [3.545, 6.42, 17.967], [8.833, 6.106, 19.845], [10.544, 2.003, 21.538], [8.918, -0.374, 18.094], [10.504, 7.465, 19.415], [3.506, 2.36, 19.423], [5.319, 5.589, 16.128], [5.294, 0.592, 22.017], [3.544, 7.254, 21.533], [1.792, 4.401, 23.543], [5.292, 4.401, 23.544], [5.256, 4.934, 18.113], [1.793, 0.591, 22.019], [8.794, 1.961, 23.492], [6.897, 3.573, 17.68], [5.268, 3.4, 19.586], [8.789, 4.401, 23.546], [7.041, 4.727, 21.73], [1.807, 8.644, 19.768], [7.046, 7.256, 21.532], [1.792, 7.21, 23.486], [7.045, -0.521, 21.729], [1.794, 9.651, 23.545], [3.603, 7.637, 19.522], [10.542, 3.255, 23.121], [0.113, 0.956, 18.033], [5.299, 6.115, 19.856], [8.778, 8.676, 19.637], [8.795, 0.593, 22.02], [10.54, 4.728, 21.732], [5.188, 0.452, 16.052], [10.503, 5.724, 15.047], [4.101, 6.346, 13.273], [0.136, 3.721, 17.778], [4.968, 9.733, 14.279], [3.745, 4.758, 14.98], [9.383, -0.191, 16.047], [0.091, 8.905, 17.99], [6.856, 7.173, 16.073], [1.479, 6.444, 13.6], [8.335, 3.979, 13.317], [3.036, 7.841, 16.211], [10.384, 3.656, 13.831], [8.844, 7.501, 15.052], [5.069, 8.329, 15.874], [6.664, 2.149, 15.94], [3.251, 1.623, 15.784], [6.748, 7.083, 13.58], [2.4, 9.618, 9.619], [2.029, 5.751, 16.078]]}, "notes_on_the_results": {"known_limit": "Where our DFT code holds a lanthanide's 4f shell in the core, it uses pslibrary's PAW files with an added f projector. That projector was set by agreement with VASP, so a repeat in VASP isn't wholly independent. "}, "run_times": ["melt and quench of 2 cells with the learned potential PET-MAD, 64 runs (164 atoms): 3,390 to 8,119 s each on 4 vCPUs (AMD EPYC).", "r²SCAN relaxation in our DFT code, 128 runs (164 atoms): 139 to 1,400 s each on 16 vCPUs (AMD EPYC, Intel Xeon).", "HSE06 single point in our DFT code, 4 runs (164 atoms): 642 to 1,086 s each on 16 vCPUs (AMD EPYC, Intel Xeon)."]}